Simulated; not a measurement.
{"fragment": "Ni(PF3)3", "formula": "NiP3F9", "face": "NiAl(110)", "about": "Part of a network of reactions for the thermal atomic layer deposition of NiAl on itself. The slab was cut from the crystal at rev-vdW-DF2's lattice (a = 2.881 Å), and is 6.2 Å thick, with its lowest 50% of atoms held and Al and Ni outermost. In rev-vdW-DF2 it had the lowest surface energy of 8 endings of 5 low-index faces that aren't polar, each in its smallest cell, at chemical potentials midway between those of the film's equilibria with its two neighbouring solids. In rev-vdW-DF2's tests of this slab with Cl, CO and an adatom, a finer k-mesh than the energies' moved an energy of adsorption by up to 0.02 eV (1.2%), a wider cell (where the site was the same) by 0.01 eV (1.1%), and more held layers by 0.04 eV (2.9%), where the percentages are of those energies' mean size.", "method": "Plane-wave PAW DFT. rev-vdW-DF2 made the structures and vibrations, from starts that learned potentials proposed, and r²SCAN+rVV10, optB88-vdW and RPBE are single points on those structures. optB88-vdW is close kin to rev-vdW-DF2, so their agreement shows little, and RPBE has no dispersion, so it binds large fragments too weakly. A star marks what is adsorbed. Each fragment is alone in its cell on a clean face, where a film that grows is crowded and rough. Energies are electronic, with no zero-point energy unless they say so. The slab is Al56Ni56, with its lowest 56 atoms held, in a cell of 1.64 nm² by 25 Å, with a dipole correction. Its k-mesh is 2×2 shifted for structures and 3×3 for energies, which are extrapolated from a Gaussian smearing of 0.2 eV. Each energy had a search for lower electronic states. rev-vdW-DF2's also tested for a magnet, and the other methods have spin only where it found one. Free molecules and solids were relaxed in rev-vdW-DF2 too, in cells and meshes of their own, and each method has one cutoff for them and the slab. Atoms count as bonded within 1.22 times the sum of their covalent radii plus 0.1 Å, and hollows of different stacking aren't told apart. Wavenumbers are with the slab held still, so by the reduced mass the stretch of a bond to one of its atoms is too low, by up to about half where that atom is much the lighter.", "search": "The learned potential PET-MAD relaxed 112 starts, which were made by docking it at random sites. It then tried 96 changes to the lowest. Another learned potential relaxed 144 more starts. DFT relaxed 4 of the proposed structures.", "known_errors": ["Against 9 binding energies of H, O and small molecules on Ru, Rh and Ir, derived from measurements, the mean absolute error was 0.33 eV (29% of the mean size) in rev-vdW-DF2, 0.49 (43%) in r²SCAN+rVV10, 0.33 (29%) in optB88-vdW and 0.29 (25%) in RPBE. In rev-vdW-DF2, all of them were too strong. RPBE's error is mostly that of NH₃ and two alkanes, which it binds too weakly or not at all. In rev-vdW-DF2, 7 differences between them of over 0.2 eV (0.61 on average) were 25% off, and 100% had the right sign. So rev-vdW-DF2 missed our pass mark (0.2 eV and 25%, with differences under 50% off and 85% right in sign). Trends between faces are barely tested. No measured case had a halogen, a precursor or a large ligand, or was on Mo or a compound.", "In all 26 whole reactions that were checked against tabulated enthalpies (of metal halides, carbonyls and RuO₄), all four methods put the way from the gaseous precursor to the film too far uphill, by a mean 1.6 to 1.9 eV a molecule (47% to 57% of the mean size). Their spread doesn't show this error, and how it's shared among the steps is unknown.", "A random 75 early fragments were searched again, about three times as hard and from another seed. In rev-vdW-DF2 that found a state over 0.1 eV lower (3% of a mean formation energy) in 6 of them, by at most 0.8 eV. The larger ones among them had had about 50 to 65 starts on PET-MAD, where later ones have 112."], "first_starts_that_became_something_else_on_PET-MAD": {"Ni(PF2)(PF3)2* + F*": 30, "Ni(PF2)2(PF3)* + 2 F*": 16, "Ni(PF2)(PF)(PF3)* + 3 F*": 10, "Ni(PF)(PF3)2* + 2 F*": 6, "others": 13}, "formation_energy_eV": {"reaction": "Ni(solid) + 9 HF(g) + 3 PH3(g) → Ni(PF3)3* + 9 H2(g)", "rev-vdW-DF2": -6.72, "r²SCAN+rVV10": -7.45, "optB88-vdW": -7.22, "RPBE": -4.04, "range": "3.41 eV, 54% of their mean size (0.73 eV without RPBE)", "signs": "agree"}, "in_rev-vdW-DF2": {"bonded": "Ni to 1 Al and 2 Ni", "bonds_to_the_slab_Å": {"Ni1–Al(s)": [2.56], "Ni1–Ni(s)": [2.67, 2.67]}, "own_bonds_Å": {"Ni1–P3": 2.11, "F2–P3": 1.58, "P3–F4": 1.58, "P3–F5": 1.59, "Ni1–P7": 2.11, "F6–P7": 1.59, "P7–F8": 1.58, "P7–F9": 1.58, "Ni1–P11": 2.11, "F10–P11": 1.58, "P11–F12": 1.58, "P11–F13": 1.58}, "bader_charge_e": -0.52, "bader_charges_e": {"Ni1": -0.2, "F2": -0.81, "P3": 2.31, "F4": -0.79, "F5": -0.82, "F6": -0.82, "P7": 2.31, "F8": -0.81, "F9": -0.79, "F10": -0.79, "P11": 2.31, "F12": -0.81, "F13": -0.81}, "work_function_eV": {"clean": 4.87, "with_it": 5.11}, "d_band_centre_of_the_bonded_atoms_when_clean_eV": -1.54, "largest_move_of_a_slab_atom_Å": 0.09, "wavenumbers_cm-1": "22 31 32 40 42 48 67 69 74 74 78 108 153 167 171 199 201 203 271 285 287 325 326 339 354 366 368 477 479 489 764 774 784 785 801 803 818 825 844", "poses_and_their_eV_above_it_on_the_structures_mesh": [["Ni to 1 Al and 2 Ni", 0.0], ["Ni to 2 Al and 1 Ni", 0.15]], "structure_Å": "Ni1 0.00 0.00 2.07; F2 -2.54 -1.70 3.04; P3 -1.87 -0.26 3.00; F4 -1.82 -0.05 4.57; F5 -3.19 0.60 2.78; F6 0.51 3.21 2.78; P7 0.88 1.67 3.00; F8 2.45 1.82 3.04; F9 0.66 1.70 4.57; F10 0.96 -1.37 4.66; P11 1.06 -1.51 3.09; F12 2.64 -1.65 3.02; F13 0.67 -3.04 3.02; Al(s) 0.90 -1.26 0.02; Ni(s) 0.89 1.25 -0.12; Ni(s) -1.47 -0.41 -0.12"}, "run_times": ["a search for a fragment's poses with the learned potential PET-MAD (125 atoms): 1,897 s on 16 vCPUs (AMD EPYC).", "relaxations with a learned potential, and not DFT (125 atoms): 14 s on one shared H100.", "rev-vdW-DF2 relaxation of a slab, 5 runs (112 to 125 atoms): 39 to 934 s each on 16 vCPUs (AMD EPYC).", "rev-vdW-DF2 single point on a slab, with a search for lower electronic states, 3 runs (112 to 125 atoms): 30 to 437 s each on 16 vCPUs (AMD EPYC).", "r²SCAN+rVV10 single point on a slab, with a search for lower electronic states, 2 runs (112 to 125 atoms): 181 to 316 s each on 16 vCPUs (AMD EPYC).", "optB88-vdW single point on a slab, with a search for lower electronic states, 2 runs (112 to 125 atoms): 49 to 124 s each on 16 vCPUs (AMD EPYC).", "RPBE single point on a slab, with a search for lower electronic states, 2 runs (112 to 125 atoms): 39 to 97 s each on 16 vCPUs (AMD EPYC).", "rev-vdW-DF2 force constants of an adsorbate by finite differences in the DFT code, 3 runs (125 atoms): 692 to 1,035 s each on 16 vCPUs (AMD EPYC)."]}